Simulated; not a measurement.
{"series": "A molecule breaks one of a surface atom's bonds (the proton's relay: none; the surface: Ge(111), with one Cl on each top Ge atom; the site: 1; the bond: to *Ge (a back bond); the atom's end groups: Cl; the atom's bonds to the solid: 3)", "what_changes": "the etchant", "about": "These values are gathered from the members' own records, and the series may have further members that aren't given here. A pair of members is compared in the methods that have both. The methods disagree on it if two put it in opposite orders, each by more than any stated margin, and it's otherwise too close to tell if one is within that margin. Signs are counted likewise. A percentage is null where the mean size is within the margin. Agreement between methods doesn't show that they're right.", "quantities": [{"quantity": "the barrier from the lowest earlier minimum on the surface to the saddle, in eV", "methods_and_checks": [{"for": ["Br₂", "F₂"], "about": "Plane-wave PAW DFT on slabs in VASP 6.6.1, with no zero-point terms. A learned potential proposed the structures, r²SCAN+rVV10 converged them, and any other method is a single point on those. Where 17 saddles from the same search were set against experiments, mostly for small molecules on silicon and metals, r²SCAN+rVV10's energy from the gas was off by 0.38 eV on average (70% of their mean size), and too low in 16. Against seven measured activation energies of eliminations from silanes, halodisilanes and germanes in the gas, r²SCAN+rVV10 with zero-point terms was off by 0.18 eV on average (8%), and missed our mark on the changes between like reactions (0.28 eV off, or about 100% of their mean size). On those molecules ωB97M-V (7%) and CCSD(T) (5%) met our marks. The highest step of one atom's removal didn't predict the measured activation energies of eight whole etches of Si and SiO₂, and missed our mark. Three of those, all by halogens or their atoms, had a stage for which no path to a stable product was found, and the other five were off by 0.8 eV on average (about 80%). These checks, and any counts of repeated searches, are from calculations in our DFT code, another code. The quickest 26 of 28 steps that were searched afresh in both codes had the same sort of outcome, though in one a search found only a part of the path. Their r²SCAN+rVV10 barriers and other energies differed by a mean 0.018 eV (under 2%), and by at most 0.05 eV but for two reaction energies (0.13 and 0.28 eV), whose searches probably found different products. The other 2 weren't compared. RPBE has no dispersion term, so can put a state that dispersion binds, as it does a large adsorbed molecule, far too high. The methods' agreement is therefore also counted without it."}, {"for": ["HF", "H₂O"], "about": "Plane-wave PAW DFT on slabs in VASP 6.6.1, with no zero-point terms. A learned potential proposed the structures, r²SCAN+rVV10 converged them, and any other method is a single point on those. Where 17 saddles from the same search were set against experiments, mostly for small molecules on silicon and metals, r²SCAN+rVV10's energy from the gas was off by 0.38 eV on average (70% of their mean size), and too low in 16. Against seven measured activation energies of eliminations from silanes, halodisilanes and germanes in the gas, r²SCAN+rVV10 with zero-point terms was off by 0.18 eV on average (8%), and missed our mark on the changes between like reactions (0.28 eV off, or about 100% of their mean size). On those molecules ωB97M-V (7%) and CCSD(T) (5%) met our marks. The highest step of one atom's removal didn't predict the measured activation energies of eight whole etches of Si and SiO₂, and missed our mark. Three of those, all by halogens or their atoms, had a stage for which no path to a stable product was found, and the other five were off by 0.8 eV on average (about 80%). These checks, and any counts of repeated searches, are from calculations in our DFT code, another code. The quickest 26 of 28 steps that were searched afresh in both codes had the same sort of outcome, though in one a search found only a part of the path. Their r²SCAN+rVV10 barriers and other energies differed by a mean 0.018 eV (under 2%), and by at most 0.05 eV but for two reaction energies (0.13 and 0.28 eV), whose searches probably found different products. The other 2 weren't compared. RPBE has no dispersion term, so can put a state that dispersion binds, as it does a large adsorbed molecule, far too high. The methods' agreement is therefore also counted without it. A value “on a cluster” is a hybrid's on the slab, corrected to the named method on a cluster that is cut from it, and so isn't independent of that hybrid's."}], "members": [{"member": "Br₂", "note": "No path was found. A search for the etchant's first reaction there has a record of its own. In its product one of the etchant's halogens bridges two atoms."}, {"member": "F₂", "note": "No path was found. A search for the etchant's first reaction there has a record of its own. In the surface after the step F74 lies 2.0 Å under Ge46, where it may not get directly from the gas."}, {"member": "HF", "r²SCAN+rVV10": 2.31, "HSE06-D3(BJ)": 2.57, "rev-vdW-DF2": 2.26, "RPBE": 2.78, "ωB97M-V on a cluster": 2.58}, {"member": "H₂O", "r²SCAN+rVV10": 2.21, "HSE06-D3(BJ)": 2.43, "rev-vdW-DF2": 2.16, "RPBE": 2.79, "ωB97M-V on a cluster": 2.44}], "agreement": {"margin": 0.03, "all methods but RPBE and ωB97M-V on a cluster": {"on_each_member's_sign": {"agree": 2, "disagree": 0}, "on_each_pair's_order": {"agree": 1, "disagree": 0}}, "all methods": {"on_each_member's_sign": {"agree": 2, "disagree": 0}, "on_each_pair's_order": {"agree": 0, "disagree": 0, "too_close_to_tell": 1}}, "HSE06-D3(BJ) against r²SCAN+rVV10": {"on_each_member's_sign": {"agree": 2, "disagree": 0}, "on_each_pair's_order": {"agree": 1, "disagree": 0}, "mean_difference": 0.24, "mean_absolute_difference_as_percent_of_the_mean_size": 10.6, "mean_absolute_difference_in_changes_between_members_as_percent_of_their_mean_size": 40.0}, "rev-vdW-DF2 against r²SCAN+rVV10": {"on_each_member's_sign": {"agree": 2, "disagree": 0}, "on_each_pair's_order": {"agree": 1, "disagree": 0}, "mean_difference": -0.05, "mean_absolute_difference_as_percent_of_the_mean_size": 2.2, "mean_absolute_difference_in_changes_between_members_as_percent_of_their_mean_size": 0.0}, "RPBE against r²SCAN+rVV10": {"on_each_member's_sign": {"agree": 2, "disagree": 0}, "on_each_pair's_order": {"agree": 0, "disagree": 0, "too_close_to_tell": 1}, "mean_difference": 0.525, "mean_absolute_difference_as_percent_of_the_mean_size": 23.2, "mean_absolute_difference_in_changes_between_members_as_percent_of_their_mean_size": 110.0}, "ωB97M-V on a cluster against r²SCAN+rVV10": {"on_each_member's_sign": {"agree": 2, "disagree": 0}, "on_each_pair's_order": {"agree": 1, "disagree": 0}, "mean_difference": 0.25, "mean_absolute_difference_as_percent_of_the_mean_size": 11.1, "mean_absolute_difference_in_changes_between_members_as_percent_of_their_mean_size": 40.0}}}, {"quantity": "the largest rise on the whole way from the reactants to the products, any desorption included, in eV", "methods_and_checks": [{"for": ["Br₂", "F₂"], "about": "Plane-wave PAW DFT on slabs in VASP 6.6.1, with no zero-point terms. A learned potential proposed the structures, r²SCAN+rVV10 converged them, and any other method is a single point on those. Where 17 saddles from the same search were set against experiments, mostly for small molecules on silicon and metals, r²SCAN+rVV10's energy from the gas was off by 0.38 eV on average (70% of their mean size), and too low in 16. Against seven measured activation energies of eliminations from silanes, halodisilanes and germanes in the gas, r²SCAN+rVV10 with zero-point terms was off by 0.18 eV on average (8%), and missed our mark on the changes between like reactions (0.28 eV off, or about 100% of their mean size). On those molecules ωB97M-V (7%) and CCSD(T) (5%) met our marks. The highest step of one atom's removal didn't predict the measured activation energies of eight whole etches of Si and SiO₂, and missed our mark. Three of those, all by halogens or their atoms, had a stage for which no path to a stable product was found, and the other five were off by 0.8 eV on average (about 80%). These checks, and any counts of repeated searches, are from calculations in our DFT code, another code. The quickest 26 of 28 steps that were searched afresh in both codes had the same sort of outcome, though in one a search found only a part of the path. Their r²SCAN+rVV10 barriers and other energies differed by a mean 0.018 eV (under 2%), and by at most 0.05 eV but for two reaction energies (0.13 and 0.28 eV), whose searches probably found different products. The other 2 weren't compared. RPBE has no dispersion term, so can put a state that dispersion binds, as it does a large adsorbed molecule, far too high. The methods' agreement is therefore also counted without it."}, {"for": ["HF", "H₂O"], "about": "Plane-wave PAW DFT on slabs in VASP 6.6.1, with no zero-point terms. A learned potential proposed the structures, r²SCAN+rVV10 converged them, and any other method is a single point on those. Where 17 saddles from the same search were set against experiments, mostly for small molecules on silicon and metals, r²SCAN+rVV10's energy from the gas was off by 0.38 eV on average (70% of their mean size), and too low in 16. Against seven measured activation energies of eliminations from silanes, halodisilanes and germanes in the gas, r²SCAN+rVV10 with zero-point terms was off by 0.18 eV on average (8%), and missed our mark on the changes between like reactions (0.28 eV off, or about 100% of their mean size). On those molecules ωB97M-V (7%) and CCSD(T) (5%) met our marks. The highest step of one atom's removal didn't predict the measured activation energies of eight whole etches of Si and SiO₂, and missed our mark. Three of those, all by halogens or their atoms, had a stage for which no path to a stable product was found, and the other five were off by 0.8 eV on average (about 80%). These checks, and any counts of repeated searches, are from calculations in our DFT code, another code. The quickest 26 of 28 steps that were searched afresh in both codes had the same sort of outcome, though in one a search found only a part of the path. Their r²SCAN+rVV10 barriers and other energies differed by a mean 0.018 eV (under 2%), and by at most 0.05 eV but for two reaction energies (0.13 and 0.28 eV), whose searches probably found different products. The other 2 weren't compared. RPBE has no dispersion term, so can put a state that dispersion binds, as it does a large adsorbed molecule, far too high. The methods' agreement is therefore also counted without it. A value “on a cluster” is a hybrid's on the slab, corrected to the named method on a cluster that is cut from it, and so isn't independent of that hybrid's."}], "members": [{"member": "Br₂", "note": "No path was found. A search for the etchant's first reaction there has a record of its own. In its product one of the etchant's halogens bridges two atoms."}, {"member": "F₂", "note": "No path was found. A search for the etchant's first reaction there has a record of its own. In the surface after the step F74 lies 2.0 Å under Ge46, where it may not get directly from the gas."}, {"member": "HF", "r²SCAN+rVV10": 2.31, "HSE06-D3(BJ)": 2.57, "rev-vdW-DF2": 2.26, "RPBE": 2.78, "ωB97M-V on a cluster": 2.58}, {"member": "H₂O", "r²SCAN+rVV10": 2.21, "HSE06-D3(BJ)": 2.43, "rev-vdW-DF2": 2.16, "RPBE": 2.83, "ωB97M-V on a cluster": 2.44}], "agreement": {"margin": 0.03, "all methods but RPBE and ωB97M-V on a cluster": {"on_each_member's_sign": {"agree": 2, "disagree": 0}, "on_each_pair's_order": {"agree": 1, "disagree": 0}}, "all methods": {"on_each_member's_sign": {"agree": 2, "disagree": 0}, "on_each_pair's_order": {"agree": 0, "disagree": 1}}, "HSE06-D3(BJ) against r²SCAN+rVV10": {"on_each_member's_sign": {"agree": 2, "disagree": 0}, "on_each_pair's_order": {"agree": 1, "disagree": 0}, "mean_difference": 0.24, "mean_absolute_difference_as_percent_of_the_mean_size": 10.6, "mean_absolute_difference_in_changes_between_members_as_percent_of_their_mean_size": 40.0}, "rev-vdW-DF2 against r²SCAN+rVV10": {"on_each_member's_sign": {"agree": 2, "disagree": 0}, "on_each_pair's_order": {"agree": 1, "disagree": 0}, "mean_difference": -0.05, "mean_absolute_difference_as_percent_of_the_mean_size": 2.2, "mean_absolute_difference_in_changes_between_members_as_percent_of_their_mean_size": 0.0}, "RPBE against r²SCAN+rVV10": {"on_each_member's_sign": {"agree": 2, "disagree": 0}, "on_each_pair's_order": {"agree": 0, "disagree": 1}, "mean_difference": 0.545, "mean_absolute_difference_as_percent_of_the_mean_size": 24.1, "mean_absolute_difference_in_changes_between_members_as_percent_of_their_mean_size": 150.0}, "ωB97M-V on a cluster against r²SCAN+rVV10": {"on_each_member's_sign": {"agree": 2, "disagree": 0}, "on_each_pair's_order": {"agree": 1, "disagree": 0}, "mean_difference": 0.25, "mean_absolute_difference_as_percent_of_the_mean_size": 11.1, "mean_absolute_difference_in_changes_between_members_as_percent_of_their_mean_size": 40.0}}}, {"quantity": "the saddle's energy from the gas, in eV", "methods_and_checks": [{"for": ["Br₂", "F₂"], "about": "Plane-wave PAW DFT on slabs in VASP 6.6.1, with no zero-point terms. A learned potential proposed the structures, r²SCAN+rVV10 converged them, and any other method is a single point on those. Where 17 saddles from the same search were set against experiments, mostly for small molecules on silicon and metals, r²SCAN+rVV10's energy from the gas was off by 0.38 eV on average (70% of their mean size), and too low in 16. Against seven measured activation energies of eliminations from silanes, halodisilanes and germanes in the gas, r²SCAN+rVV10 with zero-point terms was off by 0.18 eV on average (8%), and missed our mark on the changes between like reactions (0.28 eV off, or about 100% of their mean size). On those molecules ωB97M-V (7%) and CCSD(T) (5%) met our marks. The highest step of one atom's removal didn't predict the measured activation energies of eight whole etches of Si and SiO₂, and missed our mark. Three of those, all by halogens or their atoms, had a stage for which no path to a stable product was found, and the other five were off by 0.8 eV on average (about 80%). These checks, and any counts of repeated searches, are from calculations in our DFT code, another code. The quickest 26 of 28 steps that were searched afresh in both codes had the same sort of outcome, though in one a search found only a part of the path. Their r²SCAN+rVV10 barriers and other energies differed by a mean 0.018 eV (under 2%), and by at most 0.05 eV but for two reaction energies (0.13 and 0.28 eV), whose searches probably found different products. The other 2 weren't compared. RPBE has no dispersion term, so can put a state that dispersion binds, as it does a large adsorbed molecule, far too high. The methods' agreement is therefore also counted without it."}, {"for": ["HF", "H₂O"], "about": "Plane-wave PAW DFT on slabs in VASP 6.6.1, with no zero-point terms. A learned potential proposed the structures, r²SCAN+rVV10 converged them, and any other method is a single point on those. Where 17 saddles from the same search were set against experiments, mostly for small molecules on silicon and metals, r²SCAN+rVV10's energy from the gas was off by 0.38 eV on average (70% of their mean size), and too low in 16. Against seven measured activation energies of eliminations from silanes, halodisilanes and germanes in the gas, r²SCAN+rVV10 with zero-point terms was off by 0.18 eV on average (8%), and missed our mark on the changes between like reactions (0.28 eV off, or about 100% of their mean size). On those molecules ωB97M-V (7%) and CCSD(T) (5%) met our marks. The highest step of one atom's removal didn't predict the measured activation energies of eight whole etches of Si and SiO₂, and missed our mark. Three of those, all by halogens or their atoms, had a stage for which no path to a stable product was found, and the other five were off by 0.8 eV on average (about 80%). These checks, and any counts of repeated searches, are from calculations in our DFT code, another code. The quickest 26 of 28 steps that were searched afresh in both codes had the same sort of outcome, though in one a search found only a part of the path. Their r²SCAN+rVV10 barriers and other energies differed by a mean 0.018 eV (under 2%), and by at most 0.05 eV but for two reaction energies (0.13 and 0.28 eV), whose searches probably found different products. The other 2 weren't compared. RPBE has no dispersion term, so can put a state that dispersion binds, as it does a large adsorbed molecule, far too high. The methods' agreement is therefore also counted without it. A value “on a cluster” is a hybrid's on the slab, corrected to the named method on a cluster that is cut from it, and so isn't independent of that hybrid's."}], "members": [{"member": "Br₂", "note": "No path was found. A search for the etchant's first reaction there has a record of its own. In its product one of the etchant's halogens bridges two atoms."}, {"member": "F₂", "note": "No path was found. A search for the etchant's first reaction there has a record of its own. In the surface after the step F74 lies 2.0 Å under Ge46, where it may not get directly from the gas."}, {"member": "HF", "r²SCAN+rVV10": 2.15, "HSE06-D3(BJ)": 2.43, "rev-vdW-DF2": 2.14, "RPBE": 2.81, "ωB97M-V on a cluster": 2.45}, {"member": "H₂O", "r²SCAN+rVV10": 2.06, "HSE06-D3(BJ)": 2.3, "rev-vdW-DF2": 2.04, "RPBE": 2.83, "ωB97M-V on a cluster": 2.32}], "agreement": {"margin": 0.03, "all methods but RPBE and ωB97M-V on a cluster": {"on_each_member's_sign": {"agree": 2, "disagree": 0}, "on_each_pair's_order": {"agree": 1, "disagree": 0}}, "all methods": {"on_each_member's_sign": {"agree": 2, "disagree": 0}, "on_each_pair's_order": {"agree": 0, "disagree": 0, "too_close_to_tell": 1}}, "HSE06-D3(BJ) against r²SCAN+rVV10": {"on_each_member's_sign": {"agree": 2, "disagree": 0}, "on_each_pair's_order": {"agree": 1, "disagree": 0}, "mean_difference": 0.26, "mean_absolute_difference_as_percent_of_the_mean_size": 12.4, "mean_absolute_difference_in_changes_between_members_as_percent_of_their_mean_size": 44.4}, "rev-vdW-DF2 against r²SCAN+rVV10": {"on_each_member's_sign": {"agree": 2, "disagree": 0}, "on_each_pair's_order": {"agree": 1, "disagree": 0}, "mean_difference": -0.015, "mean_absolute_difference_as_percent_of_the_mean_size": 0.7, "mean_absolute_difference_in_changes_between_members_as_percent_of_their_mean_size": 11.1}, "RPBE against r²SCAN+rVV10": {"on_each_member's_sign": {"agree": 2, "disagree": 0}, "on_each_pair's_order": {"agree": 0, "disagree": 0, "too_close_to_tell": 1}, "mean_difference": 0.715, "mean_absolute_difference_as_percent_of_the_mean_size": 34.0, "mean_absolute_difference_in_changes_between_members_as_percent_of_their_mean_size": 122.2}, "ωB97M-V on a cluster against r²SCAN+rVV10": {"on_each_member's_sign": {"agree": 2, "disagree": 0}, "on_each_pair's_order": {"agree": 1, "disagree": 0}, "mean_difference": 0.28, "mean_absolute_difference_as_percent_of_the_mean_size": 13.3, "mean_absolute_difference_in_changes_between_members_as_percent_of_their_mean_size": 44.4}}}, {"quantity": "the adsorption energy, in eV", "methods_and_checks": [{"for": ["Br₂"], "about": "Plane-wave PAW DFT on slabs in VASP 6.6.1, with no zero-point terms. A learned potential proposed the structures, r²SCAN+rVV10 converged them, and any other method is a single point on those. Where 17 saddles from the same search were set against experiments, mostly for small molecules on silicon and metals, r²SCAN+rVV10's energy from the gas was off by 0.38 eV on average (70% of their mean size), and too low in 16. Against seven measured activation energies of eliminations from silanes, halodisilanes and germanes in the gas, r²SCAN+rVV10 with zero-point terms was off by 0.18 eV on average (8%), and missed our mark on the changes between like reactions (0.28 eV off, or about 100% of their mean size). On those molecules ωB97M-V (7%) and CCSD(T) (5%) met our marks. The highest step of one atom's removal didn't predict the measured activation energies of eight whole etches of Si and SiO₂, and missed our mark. Three of those, all by halogens or their atoms, had a stage for which no path to a stable product was found, and the other five were off by 0.8 eV on average (about 80%). These checks, and any counts of repeated searches, are from calculations in our DFT code, another code. The quickest 26 of 28 steps that were searched afresh in both codes had the same sort of outcome, though in one a search found only a part of the path. Their r²SCAN+rVV10 barriers and other energies differed by a mean 0.018 eV (under 2%), and by at most 0.05 eV but for two reaction energies (0.13 and 0.28 eV), whose searches probably found different products. The other 2 weren't compared. RPBE has no dispersion term, so can put a state that dispersion binds, as it does a large adsorbed molecule, far too high. The methods' agreement is therefore also counted without it."}, {"for": ["HF", "H₂O"], "about": "Plane-wave PAW DFT on slabs in VASP 6.6.1, with no zero-point terms. A learned potential proposed the structures, r²SCAN+rVV10 converged them, and any other method is a single point on those. Where 17 saddles from the same search were set against experiments, mostly for small molecules on silicon and metals, r²SCAN+rVV10's energy from the gas was off by 0.38 eV on average (70% of their mean size), and too low in 16. Against seven measured activation energies of eliminations from silanes, halodisilanes and germanes in the gas, r²SCAN+rVV10 with zero-point terms was off by 0.18 eV on average (8%), and missed our mark on the changes between like reactions (0.28 eV off, or about 100% of their mean size). On those molecules ωB97M-V (7%) and CCSD(T) (5%) met our marks. The highest step of one atom's removal didn't predict the measured activation energies of eight whole etches of Si and SiO₂, and missed our mark. Three of those, all by halogens or their atoms, had a stage for which no path to a stable product was found, and the other five were off by 0.8 eV on average (about 80%). These checks, and any counts of repeated searches, are from calculations in our DFT code, another code. The quickest 26 of 28 steps that were searched afresh in both codes had the same sort of outcome, though in one a search found only a part of the path. Their r²SCAN+rVV10 barriers and other energies differed by a mean 0.018 eV (under 2%), and by at most 0.05 eV but for two reaction energies (0.13 and 0.28 eV), whose searches probably found different products. The other 2 weren't compared. RPBE has no dispersion term, so can put a state that dispersion binds, as it does a large adsorbed molecule, far too high. The methods' agreement is therefore also counted without it. A value “on a cluster” is a hybrid's on the slab, corrected to the named method on a cluster that is cut from it, and so isn't independent of that hybrid's."}], "members": [{"member": "Br₂", "note": "Its own record lists a doubt. A search for the etchant's first reaction there has a record of its own. In its product one of the etchant's halogens bridges two atoms.", "r²SCAN+rVV10": -0.2, "HSE06-D3(BJ)": -0.25, "rev-vdW-DF2": -0.19, "RPBE": 0.13}, {"member": "HF", "r²SCAN+rVV10": -0.17, "HSE06-D3(BJ)": -0.13, "rev-vdW-DF2": -0.13, "RPBE": 0.02, "ωB97M-V on a cluster": -0.13}, {"member": "H₂O", "r²SCAN+rVV10": -0.15, "HSE06-D3(BJ)": -0.12, "rev-vdW-DF2": -0.12, "RPBE": 0.04, "ωB97M-V on a cluster": -0.11}], "agreement": {"margin": 0.03, "all methods but RPBE and ωB97M-V on a cluster": {"on_each_member's_sign": {"agree": 3, "disagree": 0}, "on_each_pair's_order": {"agree": 1, "disagree": 0, "too_close_to_tell": 2}}, "all methods": {"on_each_member's_sign": {"agree": 0, "disagree": 2, "too_close_to_tell": 1}, "on_each_pair's_order": {"agree": 0, "disagree": 2, "too_close_to_tell": 1}}, "HSE06-D3(BJ) against r²SCAN+rVV10": {"on_each_member's_sign": {"agree": 3, "disagree": 0}, "on_each_pair's_order": {"agree": 1, "disagree": 0, "too_close_to_tell": 2}, "mean_difference": 0.00667, "mean_absolute_difference_as_percent_of_the_mean_size": 23.1, "mean_absolute_difference_in_changes_between_members_as_percent_of_their_mean_size": 180.0}, "rev-vdW-DF2 against r²SCAN+rVV10": {"on_each_member's_sign": {"agree": 3, "disagree": 0}, "on_each_pair's_order": {"agree": 1, "disagree": 0, "too_close_to_tell": 2}, "mean_difference": 0.0267, "mean_absolute_difference_as_percent_of_the_mean_size": 15.4, "mean_absolute_difference_in_changes_between_members_as_percent_of_their_mean_size": 60.0}, "RPBE against r²SCAN+rVV10": {"on_each_member's_sign": {"agree": 0, "disagree": 2, "too_close_to_tell": 1}, "on_each_pair's_order": {"agree": 0, "disagree": 1, "too_close_to_tell": 2}, "mean_difference": 0.237, "mean_absolute_difference_as_percent_of_the_mean_size": 136.5, "mean_absolute_difference_in_changes_between_members_as_percent_of_their_mean_size": 280.0}, "ωB97M-V on a cluster against r²SCAN+rVV10": {"on_each_member's_sign": {"agree": 2, "disagree": 0}, "on_each_pair's_order": {"agree": 0, "disagree": 0, "too_close_to_tell": 1}, "mean_difference": 0.04, "mean_absolute_difference_as_percent_of_the_mean_size": 25.0, "mean_absolute_difference_in_changes_between_members_as_percent_of_their_mean_size": null}}}, {"quantity": "the reaction energy, in eV", "methods_and_checks": [{"for": ["Br₂", "F₂"], "about": "Plane-wave PAW DFT on slabs in VASP 6.6.1, with no zero-point terms. A learned potential proposed the structures, r²SCAN+rVV10 converged them, and any other method is a single point on those. Where 17 saddles from the same search were set against experiments, mostly for small molecules on silicon and metals, r²SCAN+rVV10's energy from the gas was off by 0.38 eV on average (70% of their mean size), and too low in 16. Against seven measured activation energies of eliminations from silanes, halodisilanes and germanes in the gas, r²SCAN+rVV10 with zero-point terms was off by 0.18 eV on average (8%), and missed our mark on the changes between like reactions (0.28 eV off, or about 100% of their mean size). On those molecules ωB97M-V (7%) and CCSD(T) (5%) met our marks. The highest step of one atom's removal didn't predict the measured activation energies of eight whole etches of Si and SiO₂, and missed our mark. Three of those, all by halogens or their atoms, had a stage for which no path to a stable product was found, and the other five were off by 0.8 eV on average (about 80%). These checks, and any counts of repeated searches, are from calculations in our DFT code, another code. The quickest 26 of 28 steps that were searched afresh in both codes had the same sort of outcome, though in one a search found only a part of the path. Their r²SCAN+rVV10 barriers and other energies differed by a mean 0.018 eV (under 2%), and by at most 0.05 eV but for two reaction energies (0.13 and 0.28 eV), whose searches probably found different products. The other 2 weren't compared. RPBE has no dispersion term, so can put a state that dispersion binds, as it does a large adsorbed molecule, far too high. The methods' agreement is therefore also counted without it."}, {"for": ["HF", "H₂O"], "about": "Plane-wave PAW DFT on slabs in VASP 6.6.1, with no zero-point terms. A learned potential proposed the structures, r²SCAN+rVV10 converged them, and any other method is a single point on those. Where 17 saddles from the same search were set against experiments, mostly for small molecules on silicon and metals, r²SCAN+rVV10's energy from the gas was off by 0.38 eV on average (70% of their mean size), and too low in 16. Against seven measured activation energies of eliminations from silanes, halodisilanes and germanes in the gas, r²SCAN+rVV10 with zero-point terms was off by 0.18 eV on average (8%), and missed our mark on the changes between like reactions (0.28 eV off, or about 100% of their mean size). On those molecules ωB97M-V (7%) and CCSD(T) (5%) met our marks. The highest step of one atom's removal didn't predict the measured activation energies of eight whole etches of Si and SiO₂, and missed our mark. Three of those, all by halogens or their atoms, had a stage for which no path to a stable product was found, and the other five were off by 0.8 eV on average (about 80%). These checks, and any counts of repeated searches, are from calculations in our DFT code, another code. The quickest 26 of 28 steps that were searched afresh in both codes had the same sort of outcome, though in one a search found only a part of the path. Their r²SCAN+rVV10 barriers and other energies differed by a mean 0.018 eV (under 2%), and by at most 0.05 eV but for two reaction energies (0.13 and 0.28 eV), whose searches probably found different products. The other 2 weren't compared. RPBE has no dispersion term, so can put a state that dispersion binds, as it does a large adsorbed molecule, far too high. The methods' agreement is therefore also counted without it. A value “on a cluster” is a hybrid's on the slab, corrected to the named method on a cluster that is cut from it, and so isn't independent of that hybrid's."}], "members": [{"member": "Br₂", "note": "Other bonds changed too, so its value isn't this step's. A search for the etchant's first reaction there has a record of its own. In its product one of the etchant's halogens bridges two atoms."}, {"member": "F₂", "note": "Its own record lists a doubt. A search for the etchant's first reaction there has a record of its own. In the surface after the step F74 lies 2.0 Å under Ge46, where it may not get directly from the gas.", "r²SCAN+rVV10": -5.17, "HSE06-D3(BJ)": -4.79, "rev-vdW-DF2": -4.92, "RPBE": -4.08}, {"member": "HF", "note": "It's to the lowest product found. The path's own is +0.91 eV in r²SCAN+rVV10. ", "r²SCAN+rVV10": 0.78, "HSE06-D3(BJ)": 1.03, "rev-vdW-DF2": 0.88, "RPBE": 1.52}, {"member": "H₂O", "r²SCAN+rVV10": 1.03, "HSE06-D3(BJ)": 1.21, "rev-vdW-DF2": 1.04, "RPBE": 1.75, "ωB97M-V on a cluster": 1.09}], "agreement": {"margin": 0.03, "all methods but RPBE and ωB97M-V on a cluster": {"on_each_member's_sign": {"agree": 3, "disagree": 0}, "on_each_pair's_order": {"agree": 3, "disagree": 0}}, "all methods": {"on_each_member's_sign": {"agree": 3, "disagree": 0}, "on_each_pair's_order": {"agree": 3, "disagree": 0}}, "HSE06-D3(BJ) against r²SCAN+rVV10": {"on_each_member's_sign": {"agree": 3, "disagree": 0}, "on_each_pair's_order": {"agree": 3, "disagree": 0}, "mean_difference": 0.27, "mean_absolute_difference_as_percent_of_the_mean_size": 11.6, "mean_absolute_difference_in_changes_between_members_as_percent_of_their_mean_size": 3.2}, "rev-vdW-DF2 against r²SCAN+rVV10": {"on_each_member's_sign": {"agree": 3, "disagree": 0}, "on_each_pair's_order": {"agree": 3, "disagree": 0}, "mean_difference": 0.12, "mean_absolute_difference_as_percent_of_the_mean_size": 5.2, "mean_absolute_difference_in_changes_between_members_as_percent_of_their_mean_size": 3.9}, "RPBE against r²SCAN+rVV10": {"on_each_member's_sign": {"agree": 3, "disagree": 0}, "on_each_pair's_order": {"agree": 3, "disagree": 0}, "mean_difference": 0.85, "mean_absolute_difference_as_percent_of_the_mean_size": 36.5, "mean_absolute_difference_in_changes_between_members_as_percent_of_their_mean_size": 6.0}}}]}